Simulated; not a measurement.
{"formula": "C11H10Cl2N4OZn", "space_group": "Fdd2", "property": "electric field gradients and quadrupole couplings", "method": {"name": "r²SCAN+rVV10", "program": "dft", "known_error": "In our tests on 74 crystals, 83 quadrupole couplings of various elements lay typically 10% from the measured ones, and within 25% four times in five, though small ones can be far off."}, "notes": ["The gradients are for atoms at rest. Vzz is the tensor's principal value of largest size. A coupling is the size of eQVzz/h, for the isotope's tabulated quadrupole moment Q (Stone, IAEA, INDC(NDS)-0833, 2021). A site's number counts its element's sites in the structure's order.", "Our tests had no ²H, and no ¹⁴N in a molecule. Where water or a CH₃, NH₃ or NH₄ group turns, a measured coupling is an average, and can be far smaller.", "The remaining notes are on the crystal's structure and ground state.", "The gap in r²SCAN+rVV10 is typically 20 to 30% too narrow, by our tests."], "caution": "Some of these results are doubtful; see the notes after them.", "values": {"sites": {"Zn": {"Vzz_1e21_V_per_m2": 0.87, "asymmetry": 0.55, "isotope": "67Zn", "quadrupole_coupling_size_MHz": 2.58, "highest_NQR_line_MHz": 0.734}, "C1": {"Vzz_1e21_V_per_m2": 2.55, "asymmetry": 0.52}, "C2": {"Vzz_1e21_V_per_m2": 3.79, "asymmetry": 0.18}, "C3": {"Vzz_1e21_V_per_m2": -2.85, "asymmetry": 0.3}, "C4": {"Vzz_1e21_V_per_m2": 2.45, "asymmetry": 0.94}, "C5": {"Vzz_1e21_V_per_m2": -2.69, "asymmetry": 0.9}, "C6": {"Vzz_1e21_V_per_m2": 3.23, "asymmetry": 0.06}, "O": {"Vzz_1e21_V_per_m2": -13.2, "asymmetry": 0.52, "isotope": "17O", "quadrupole_coupling_size_MHz": 8.2, "highest_NQR_line_MHz": 2.35}, "N1": {"Vzz_1e21_V_per_m2": -9.06, "asymmetry": 0.26, "isotope": "14N", "quadrupole_coupling_size_MHz": 4.48, "highest_NQR_line_MHz": 3.65}, "N2": {"Vzz_1e21_V_per_m2": -6.08, "asymmetry": 0.1, "isotope": "14N", "quadrupole_coupling_size_MHz": 3.01, "highest_NQR_line_MHz": 2.33}, "H1": {"Vzz_1e21_V_per_m2": 2.78, "asymmetry": 0.08, "isotope": "2H", "quadrupole_coupling_size_MHz": 0.192, "highest_NQR_line_MHz": 0.148}, "H2": {"Vzz_1e21_V_per_m2": 2.78, "asymmetry": 0.09, "isotope": "2H", "quadrupole_coupling_size_MHz": 0.192, "highest_NQR_line_MHz": 0.149}, "H3": {"Vzz_1e21_V_per_m2": 2.74, "asymmetry": 0.04, "isotope": "2H", "quadrupole_coupling_size_MHz": 0.189, "highest_NQR_line_MHz": 0.144}, "H4": {"Vzz_1e21_V_per_m2": 3.22, "asymmetry": 0.22, "isotope": "2H", "quadrupole_coupling_size_MHz": 0.222, "highest_NQR_line_MHz": 0.179}, "H5": {"Vzz_1e21_V_per_m2": 2.82, "asymmetry": 0.04, "isotope": "2H", "quadrupole_coupling_size_MHz": 0.195, "highest_NQR_line_MHz": 0.148}, "Cl": {"Vzz_1e21_V_per_m2": 9.99, "asymmetry": 0.24, "Vzz_axis": "towards a neighbouring Zn", "isotope": "35Cl", "quadrupole_coupling_size_MHz": 19.7, "highest_NQR_line_MHz": 9.96}}}, "structure": {"cell": {"a": 9.725, "b": 17.949, "c": 15.838}, "sites": [["Zn", "8a", 0, 0, 0.0029], ["C", "8a", 0, 0, 0.3195], ["C", "16b", 0.0165, 0.3806, 0.0334], ["C", "16b", 0.0312, 0.1881, 0.5616], ["C", "16b", 0.0355, 0.2781, 0.1293], ["C", "16b", 0.0656, 0.1284, 0.8937], ["C", "16b", 0.1254, 0.4142, 0.0753], ["O", "8a", 0, 0, 0.3967], ["N", "16b", 0.1073, 0.4727, 0.7723], ["N", "16b", 0.1097, 0.0611, 0.9192], ["H", "16b", 0.0186, 0.3475, 0.4294], ["H", "16b", 0.0046, 0.2236, 0.1518], ["H", "16b", 0.0311, 0.0919, 0.48], ["H", "16b", 0.0897, 0.4577, 0.7112], ["H", "16b", 0.0866, 0.2182, 0.8058], ["Cl", "16b", 0.1165, 0.172, 0.3247]], "relaxed_in": "r²SCAN+rVV10", "starting_structure": "a measured one from the Crystallography Open Database"}, "ground_state": {"method": "r²SCAN+rVV10", "program": "dft", "energy_above_hull_meV_per_atom": 191, "magnetic_order": "none"}, "notes_on_the_results": {"notes": ["By Löwdin's projections, Cl's p orbital along the axis of Vzz holds 1.81 electrons, and the two across it 1.95 each on average. These counts move charge from anions to cations, so they compare only between sites with like neighbours, and to about 0.03 electron. In our tests an imbalance of under 0.2 electron followed the gradient poorly.", "Where the asymmetry is near 1, Vzz's sign and axis say little."]}, "run_times": {"this_property": ["r²SCAN+rVV10 single point with electric field gradients (58 atoms, 4×4×4 k-mesh): 31 s on 16 vCPUs (AMD EPYC).", "r²SCAN+rVV10 single point (58 atoms, 4×4×4 k-mesh): 51 s on 16 vCPUs (AMD EPYC).", "Together these used 22 vCPU-minutes."]}}